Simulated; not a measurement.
{"formula": "SrLa2Co3O9", "space_group": "C2/c", "property": "band gap", "method": {"name": "HSE06, without phonons or spin–orbit coupling", "program": "dft", "known_error": "In our tests on 44 magnetic insulators of 3d metals, HSE06 missed the measured gap, mostly an edge of absorption, by 0.7 eV on average, and was usually too wide."}, "notes": ["The least direct gap is taken within one spin.", "HSE06 can hold up moments and open a false gap in a compound that is really a metal, as many with one d electron or a mixed valence are.", "Coordinates of k are in the reciprocal axes of the conventional cell.", "The remaining notes are on the crystal's structure and ground state.", "r²SCAN+U can choose the wrong magnetic order, or give one to a crystal that really has none."], "caution": "The crystal's structure or ground state is in some doubt; see the notes after the results.", "structure": {"cell": {"a": 9.725, "b": 5.435, "c": 13.311, "beta": 90.77}, "sites": [["Sr", "4e", 0, 0.0063, 0.25], ["La", "8f", 0.1679, 0.4964, 0.915], ["Co", "4a", 0, 0, 0], ["Co", "8f", 0.1634, 0.499, 0.6655], ["O", "4e", 0, 0.5389, 0.25], ["O", "8f", 0.0512, 0.2811, 0.0749], ["O", "8f", 0.1129, 0.2265, 0.5903], ["O", "8f", 0.1759, 0.0461, 0.9224], ["O", "8f", 0.2247, 0.2479, 0.2445]], "relaxed_in": "r²SCAN+U (U = 2.3 eV on Co)", "starting_structure": "a calculated one from the Materials Project"}, "values": {"band_gap_eV": 0.22, "gap_type": "indirect", "valence_top_at": "Γ", "conduction_bottom_at": "zone-boundary point k = (1, 0, 0)", "least_direct_gap_eV": 0.62, "least_direct_gap_at": "Γ", "sizes_of_the_largest_moments_within_atomic_spheres_μB": {"Co": 2.96, "O": 0.18}}, "ground_state": {"method": "r²SCAN+U", "program": "dft", "energy_above_hull_meV_per_atom": 22, "band_gap_eV": 0.0, "magnetic_order": "ferrimagnetic", "kind_of_order_is_decided_in_this_method": false}, "notes_on_the_results": {"notes": ["Both edges belong to the majority spin.", "The remaining notes are on the crystal's structure and ground state.", "The crystal's relaxation began in space group P-1 with 30 atoms in the primitive cell, and ended within 0.03 Å of the higher symmetry of space group C2/c.", "Started from a learned potential's guess instead, DFT relaxes the crystal into another form, with space group P-1 and 11.40 Å³ per atom, which is 11 meV per atom lower.", "Another structure of this formula, one from the Materials Project in space group P-1, lies 10 meV per atom below the crystal.", "The crystal comes out as a metal with its U, which suits insulators: a U favours moments, and an order of charges or orbitals that would open a gap can be missed."]}, "run_times": {"this_property": ["HSE06 single point with band energies, 3 runs (30 atoms, 50 k-points, spin-polarised): from 2.9 min (bands at 7 k-points) to 4.5 min (bands at 9 k-points) on 32 vCPUs, summing to 11 min.", "PBEsol+U single point, 2 runs (30 atoms, 9 k-points, spin-polarised): 24 to 26 s each on 4 vCPUs.", "PBEsol+U search for the lowest filling of the orbitals (30 atoms, 9 k-points, spin-polarised, light settings): 6.2 min on 4 vCPUs (Intel Xeon).", "Together these used 6.4 vCPU-hours."]}}